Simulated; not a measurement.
{"formula": "Hf3GeO8", "space_group": "P-43m", "property": "point defect", "of": {"defect": "Sb on Ge's site"}, "method": {"name": "r²SCAN supercell at one k-point, searched from several starting structures in PBEsol, relaxed in VASP, given its energies by single points in our DFT code, corrected for its size, and set against HSE06's band edges", "program": "VASP 6.6.1 for the supercells' structures, with our DFT code for their energies, our DFT code for the band edges and the permittivity, and pydefect 0.10.1 for the correction", "known_error": "Twenty donors' levels were 0.15 eV from measured ones on average, but the seven deeper than 0.1 eV were 0.4 off and the worst 1.4; formation energies were 0.5 eV off for Schottky and Frenkel pairs, nearly all in halides, and a like calculation of neutral oxygen vacancies was 0.8 eV off. All those tests but the oxygen vacancies' had VASP's energies for the supercells, and not our DFT code's. The cells weren't relaxed again in our DFT code, which would usually change the energies only slightly. A capture's relaxation and emission peak are more sensitive to that."}, "notes": ["Charges from +1 to −1 were calculated, in a supercell of 96 atoms whose images lie 10.1 Å apart. There, at one mean-value k-point, away from Γ, VASP relaxed ten defect structures with PBEsol, and then, with r²SCAN, the best at each charge that the defect held. A relaxation stops, often at its first step in the second functional, once it is predicted to gain under 4 meV more in the first or 8 meV in the second, and that gain is counted. One that runs out of steps may have up to 50 meV left. The size correction (after Kumagai and Oba) uses a static permittivity of 19.7.", "The remaining notes are on the crystal's structure and ground state.", "The gap in r²SCAN is typically 20 to 30% too narrow, by our tests."], "caution": "Some of these results are doubtful; see the notes after them.", "structure": {"cell": {"a": 5.036}, "sites": [["Hf", "3c", 0, 0.5, 0.5], ["Ge", "1a", 0, 0, 0], ["O", "4e", 0.2043, 0.2043, 0.2043], ["O", "4e", 0.6997, 0.6997, 0.6997]], "relaxed_in": "r²SCAN", "starting_structure": "a calculated one from the Alexandria database"}, "values": {"host_band_gap_eV": 6.1, "stable_charges": [1, -1], "transition_levels": [{"charges": "+1/-1", "above_valence_band_eV": 4.26, "below_conduction_band_eV": 1.84}], "formation_energy_with_fermi_level_at_valence_band_top_eV": {"+1": -2.11, "0": 2.27, "-1": 6.42}, "formation_energy_with_fermi_level_in_mid_gap_eV": 0.95, "growth_for_these_energies": {"favours_the_defect": "most", "chemical_potentials_from_elements_at_0_K_eV": {"Sb": -0.57, "Ge": -1.64}, "in_equilibrium_with": ["the phases into which the crystal would decompose, in its place", "solid HfO₂ from the Materials Project", "solid HfGeO₄ from the Materials Project", "solid SbO₂ from the Materials Project"]}, "capture_of_a_carrier": {"charge_before": -1, "captures": "hole", "zero_phonon_line_eV": 4.15, "relaxation_energy_eV": null, "mean_phonon_energy_meV": null, "huang_rhys_factor": null, "classical_barrier_to_nonradiative_capture_eV": null, "emission_peak_if_radiative_eV": null, "emission_width_at_300_K_eV": null}}, "ground_state": {"method": "r²SCAN", "program": "our DFT code", "energy_above_hull_meV_per_atom": 13, "magnetic_order": "none"}, "notes_on_the_results": {"notes": ["Aligned by the mean electrostatic potential, HSE06's valence-band top lies 0.74 eV below r²SCAN's, and its conduction-band bottom 0.50 eV above r²SCAN's, whose gap is 4.86 eV with the supercell's settings. These values leave out spin–orbit coupling, which hardly changes the ground state's gap. Unless it is said below, a deep level stays put while those edges move, so its depth changes by that edge's shift.", "The formation energies and levels are from single points in our DFT code with r²SCAN, at the same k-point, on the structures that VASP relaxed: the perfect cell's and the defect's at charges of +1, 0 and −1. The elements' energies are our DFT code's too, as the chemical potentials are. The structures, the spins, the orbitals that decide which states count and the relaxation that follows a capture are VASP's. So are r²SCAN's own gap and band edges above, and the energy by which the perfect crystal traps a carrier, which therefore compares only roughly with the energies here.", "The level (+1/−1) takes more than one electron at once (negative U), and there the charge 0 lies 0.11 eV higher.", "At a charge of +1, it has 4 O at 1.91 Å, where Ge had 4 O at 1.78 Å. At a charge of −1, it has 8 O at 2.12 to 2.55 Å, where Ge had 8 O at 1.78 to 2.62 Å.", "These energies put the crystal 13 meV per atom above its competing phases of other formulas, which is within the functional's error, so it is taken as level with them, which narrows the chemical potentials' range or fixes them.", "At a charge of −1 the defect can capture a hole from the valence-band top, which frees 4.15 eV. The energy that the atoms then give to phonons is too sensitive to the small forces that were left on the initial structure, so it isn't given, and nor is what follows from it. Any error in HSE06's gap passes into these energies. This capture is at the level (0/−1), 4.15 eV above the valence-band top and 1.95 eV below the conduction-band bottom. That isn't among the levels above, since the state at a charge of 0 misses being stable by 0.11 eV where it comes nearest. In that state, with one unpaired electron and 88% of the atoms' spin on one Sb and four O, it has 4 O at 2.00 Å, where Ge had 4 O at 1.78 Å. The hole is taken from its band's edge, though by this method it first traps itself in this crystal, by 0.71 eV, which would lower the zero-phonon line by as much.", "O₂ is taken as no richer than at 1000 K and 1 bar, and all else is at 0 K. With the Fermi level less than 2.11 eV above the valence-band top its energy is below zero, so it would form until it had pushed the Fermi level back.", "Only the nearest neighbours are listed, so longer bonds may be left out. HSE06 often makes so wide a gap too narrow, by a few tenths of an eV or, in the widest, by over 2 eV, so levels may lie further from one edge or both than is given, and one just inside the true gap may be missed. The edges' error also passes into the formation energies of charged states, and of those with a shallow or localised carrier.", "Another form of this crystal is 1 meV per atom lower, so this one may be unstable to a distortion that this supercell can't hold."]}, "run_times": {"this_property": ["Our DFT code, r²SCAN single point, 5 runs: from 7 s (12 atoms, 5×5×5 k-mesh) to 1.9 min (96 atoms, 1 k-point, spin-polarised) on 4 vCPUs, summing to 5.2 min.", "Our DFT code, HSE06 single point with band energies (12 atoms, 54 k-points, bands at 1 k-point): 20 s on 16 vCPUs (AMD EPYC).", "Our DFT code, r²SCAN single point with band energies (12 atoms, 128 k-points, bands at 4 k-points): 7 s on 4 vCPUs (AMD EPYC).", "Our DFT code, r²SCAN DFPT Γ-point phonons, permittivity and Born charges with their ground state (12 atoms, 5×5×5 k-mesh, further k-points of its own for the field's response): 22 s on 16 vCPUs (AMD EPYC).", "pydefect, finite-size charge corrections, 10 runs: 2 to 4 s each on 4 vCPUs (AMD EPYC), summing to 32 s.", "Its runs, timed or not, include those on the perfect crystal, and any on an element, but not those behind its hull of competing phases."]}}